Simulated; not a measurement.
{"formula": "Sn5Sb4As", "space_group": "I4/mmm", "property": "Mössbauer parameters", "of": {"nucleus": "119Sn"}, "method": {"name": "r²SCAN+rVV10", "program": "dft", "known_error": "In our tests its isomer shifts missed 27 measured ones by 0.12 mm/s on average, and its splittings were typically a quarter off, and too large for tin(II)."}, "notes": ["The parameters are for atoms at rest. Velocities are for the γ ray of 23.87 keV. The splitting has the sign of eQVzz, for the excited level's tabulated quadrupole moment Q of −132 mb (Stone, IAEA, INDC(NDS)-0833, 2021). A site's number counts its element's sites in the structure's order.", "The isomer shift is against CaSnO₃ or SnO₂, from the density at the nucleus by a straight line that is fitted to the measured shifts of 27 sites. How well it ranks similar crystals hasn't been tested.", "Spin–orbit coupling is left out, which can move the gradients at and beside Sn and Sb. In our tests it moved some heavy elements' by next to nothing, and Bi's in Bi₂Se₃ by over half."], "values": {"sites": {"Sn1": {"isomer_shift_mm_per_s": 2.66, "quadrupole_splitting_mm_per_s": 0.74, "Vzz_1e21_V_per_m2": -8.89, "asymmetry": 0, "Vzz_axis": "along c (towards a neighbouring Sb)"}, "Sn2": {"isomer_shift_mm_per_s": 2.48, "quadrupole_splitting_mm_per_s": -0.03, "Vzz_1e21_V_per_m2": 0.42, "asymmetry": 0, "Vzz_axis": "along c (towards a neighbouring Sb)"}, "Sn3": {"isomer_shift_mm_per_s": 2.49, "quadrupole_splitting_mm_per_s": -0.22, "Vzz_1e21_V_per_m2": 2.65, "asymmetry": 0, "Vzz_axis": "along c (along its bonds to As and Sb)"}}, "mean_isomer_shift_mm_per_s": 2.52}, "structure": {"cell": {"a": 4.276, "c": 30.084}, "sites": [["Sn", "2a", 0, 0, 0], ["Sn", "4e", 0, 0, 0.2013], ["Sn", "4e", 0, 0, 0.4057], ["Sb", "4e", 0, 0, 0.0996], ["Sb", "4e", 0, 0, 0.302], ["As", "2b", 0, 0, 0.5]], "relaxed_in": "r²SCAN+rVV10", "starting_structure": "a calculated one from the Alexandria database"}, "ground_state": {"method": "r²SCAN+rVV10", "program": "dft", "energy_above_hull_meV_per_atom": 23, "magnetic_order": "none"}, "notes_on_the_results": {"notes": ["By Löwdin's projections, Sn1's valence shell holds 1.64 s and 2.13 p electrons, of which the p orbital along the axis of Vzz holds 0.75 electrons, and the two across it 0.69 each on average; Sn2's valence shell holds 1.58 s and 2.36 p electrons, of which the p orbital along the axis of Vzz holds 0.78 electrons, and the two across it 0.79 each on average; Sn3's valence shell holds 1.58 s and 2.31 p electrons, of which the p orbital along the axis of Vzz holds 0.74 electrons, and the two across it 0.78 each on average. These counts move charge from anions to cations, so they compare only between sites with like neighbours, and to about 0.03 electron. In our tests an imbalance of under 0.2 electron followed the gradient poorly. In a few test crystals an s electron was worth about +3.6 mm/s of shift, and a p electron −0.4."]}, "run_times": {"this_property": ["r²SCAN+rVV10 single point with electric field gradients, 2 runs (10 atoms): 10 s (675 k-points) and 27 s (1,600 k-points) on 16 vCPUs (Intel Xeon).", "r²SCAN+rVV10 single point (10 atoms, 324 k-points): 70 s on 4 vCPUs (Intel Xeon).", "Together these used 15 vCPU-minutes."]}}